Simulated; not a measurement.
{"conductor": "HfSi2 (C49)", "space_group": "Cmcm (63)", "shape": "a free-standing (010) film with both faces ending in Si that, as cut, lies 2.10 Å above the next layer, of Hf", "atoms_in_the_bare_cut's_repeat": "Hf8Si18", "nominal_thickness_nm_at_r²SCAN's_lattice": 3.16, "series": ["The (010) films of HfSi2 (C49) with both faces ending in Si that, as cut, lies 2.10 Å above the next layer, of Hf", "Conductors' bare films of about 3 nm in thickness"], "about": "The ballistic conductance counts the channels that are open along the current, with the atoms at rest. It's the most that this perfect periodic structure could pass, with ideal contacts, and isn't a resistivity: a real line conducts far less once it's longer than a mean free path, and roughness can scatter its surface's states most.", "method": "Plane-wave PAW DFT in VASP, in r²SCAN, PBEsol, RPBE and PBEsol+SOC, at 450 eV, with the datasets Si and Hf_pv, about 15 Å of vacuum and no dipole correction. The structure is r²SCAN's, and in PBEsol and RPBE it's scaled evenly to that method's own bulk volume, without being relaxed again. PBEsol+SOC adds spin–orbit coupling to PBEsol's converged potential, without further self-consistency. The self-consistent run, which gives the work function, has a Gaussian smearing of 0.06 eV, and k-points that span 60 Å or more. In its fixed potential we took the bands and their slopes at 532 k-points in r²SCAN, on a mesh that is 2 times as fine near the Fermi level. Our own script then continued each level linearly across its cell of that mesh, found the chemical potential at 300 K, and averaged the number of open channels over the electrons' energies. The bulk's values are calculated likewise, along the same direction. The nominal thickness is that of a layer that holds the conductor's atoms at the bulk's mean volume for an atom. The excess energy is at 0 K, over as much of the bulk crystal as its atoms make, with the rest as diamond Si. That is a lower bound, as the conductor may form a richer compound before it can stand beside that element. 1 fΩ m² is 10⁻¹⁵ Ω m², and one quantum is 77.5 µS.", "structure_found_by": "It's a flat cut through the crystal. It keeps r²SCAN's bulk lattice along its plane, in the shortest repeat. PBEsol relaxed all its atoms, both as cut and from a shaken start with no symmetry. The shaken one ended no lower, to within 8 meV, so r²SCAN then relaxed the other. Longer repeats and other packings weren't searched, so it needn't be the lowest form, and a real film might reconstruct or break up. r²SCAN's relaxation has 0.1 eV of smearing, and k-points that span 40 Å or more. With those it also tried a start with parallel moments and one with mixed signs. No moment of 0.1 μB stayed that lowers the cell by 3 meV, so the final runs start with no spin.", "tests": "Our sums gave free electrons' exact conductance within 1% in one, two and three dimensions, but they can miscount at a node or a small gap, usually upwards, unless the mesh there is very fine. Several metals' bulk conductances are within about 1% of those that a second code, our DFT code, gave by another method, and CoSi's and CuAl2's within 3%. A finer mesh moved most tested bulks' by at most about 1%. In seven films, of Cu, Ru, Mo, NiAl, MoP, CoSi and NbAs, a cutoff of 600 eV, 5 Å more vacuum, denser k-points or a finer mesh for the bands moved r²SCAN's conductance by at most 1.1%, its excess energy by 0.4% and its work function by 0.03 eV (0.7%). ", "lab_check": "The conductance hasn't been checked against measurements. The work functions missed our check, on 24 clean faces of ten elements, in films of 1.5 nm or more, against Derry, Kern and Worth's recommended values (as arXiv:1902.07811 quotes them). On average r²SCAN's were 0.28 eV (5.9%) off, PBEsol's 0.20 eV (4.2%) and RPBE's 0.41 eV (8.7%), mostly too low, where our mark was 5%. Their changes between faces were 38 to 43% off, against a mark of 35%, though about 89% had the right sign.", "results": {"r²SCAN": {"ballistic_conductance_along": {"[001]": {"in_quanta_of_2e2_over_h_per_nm_of_width": 16.4, "per_area_of_the_cross_section_per_fOhm_m2": 0.403, "the_bulk's_per_fOhm_m2": 0.417, "over_the_bulk's": 0.966, "quanta_with_the_chemical_potential_shifted_by_eV": {"-0.2": 18.1, "-0.1": 16.9, "+0.1": 16.9, "+0.2": 18.8}, "conductivity_over_the_bulk's_if_all_states_had_one_lifetime": 0.903}, "[100]": {"in_quanta_of_2e2_over_h_per_nm_of_width": 14.6, "per_area_of_the_cross_section_per_fOhm_m2": 0.359, "the_bulk's_per_fOhm_m2": 0.365, "over_the_bulk's": 0.982, "quanta_with_the_chemical_potential_shifted_by_eV": {"-0.2": 15.6, "-0.1": 15.2, "+0.1": 14.6, "+0.2": 16.7}, "conductivity_over_the_bulk's_if_all_states_had_one_lifetime": 0.852}}, "density_of_states_at_the_chemical_potential_per_eV_and_atom_of_the_conductor": 0.245, "the_bulk's_density_of_states": 0.216, "work_function_eV": 5.34, "excess_energy_eV_per_atom": 0.125, "excess_energy_per_nominal_surface_J_m2": 1.96}, "PBEsol": {"lengths_scaled_by": 0.9942, "ballistic_conductance_along": {"[001]": {"in_quanta_of_2e2_over_h_per_nm_of_width": 16.8, "per_area_of_the_cross_section_per_fOhm_m2": 0.413, "the_bulk's_per_fOhm_m2": 0.422, "over_the_bulk's": 0.98, "quanta_with_the_chemical_potential_shifted_by_eV": {"-0.2": 18.2, "-0.1": 17.4, "+0.1": 16.9, "+0.2": 18.4}, "conductivity_over_the_bulk's_if_all_states_had_one_lifetime": 0.893}, "[100]": {"in_quanta_of_2e2_over_h_per_nm_of_width": 14.9, "per_area_of_the_cross_section_per_fOhm_m2": 0.369, "the_bulk's_per_fOhm_m2": 0.375, "over_the_bulk's": 0.983, "quanta_with_the_chemical_potential_shifted_by_eV": {"-0.2": 15.8, "-0.1": 15.4, "+0.1": 14.7, "+0.2": 17.2}, "conductivity_over_the_bulk's_if_all_states_had_one_lifetime": 0.833}}, "density_of_states_at_the_chemical_potential_per_eV_and_atom_of_the_conductor": 0.281, "the_bulk's_density_of_states": 0.227, "work_function_eV": 5.27, "excess_energy_eV_per_atom": 0.111, "excess_energy_per_nominal_surface_J_m2": 1.75}, "RPBE": {"lengths_scaled_by": 1.0101, "ballistic_conductance_along": {"[001]": {"in_quanta_of_2e2_over_h_per_nm_of_width": 17.0, "per_area_of_the_cross_section_per_fOhm_m2": 0.412, "the_bulk's_per_fOhm_m2": 0.429, "over_the_bulk's": 0.961, "quanta_with_the_chemical_potential_shifted_by_eV": {"-0.2": 17.9, "-0.1": 17.4, "+0.1": 17.8, "+0.2": 19.8}, "conductivity_over_the_bulk's_if_all_states_had_one_lifetime": 0.902}, "[100]": {"in_quanta_of_2e2_over_h_per_nm_of_width": 15.5, "per_area_of_the_cross_section_per_fOhm_m2": 0.376, "the_bulk's_per_fOhm_m2": 0.379, "over_the_bulk's": 0.992, "quanta_with_the_chemical_potential_shifted_by_eV": {"-0.2": 15.7, "-0.1": 15.6, "+0.1": 15.6, "+0.2": 18.1}, "conductivity_over_the_bulk's_if_all_states_had_one_lifetime": 0.867}}, "density_of_states_at_the_chemical_potential_per_eV_and_atom_of_the_conductor": 0.283, "the_bulk's_density_of_states": 0.244, "work_function_eV": 5.14, "excess_energy_eV_per_atom": 0.105, "excess_energy_per_nominal_surface_J_m2": 1.61}, "PBEsol+SOC": {"lengths_scaled_by": 0.9942, "ballistic_conductance_along": {"[001]": {"in_quanta_of_2e2_over_h_per_nm_of_width": 15.6, "per_area_of_the_cross_section_per_fOhm_m2": 0.384, "the_bulk's_per_fOhm_m2": 0.416, "over_the_bulk's": 0.923, "quanta_with_the_chemical_potential_shifted_by_eV": {"-0.2": 17.4, "-0.1": 16.2, "+0.1": 15.9, "+0.2": 17.0}, "conductivity_over_the_bulk's_if_all_states_had_one_lifetime": 0.863}, "[100]": {"in_quanta_of_2e2_over_h_per_nm_of_width": 13.9, "per_area_of_the_cross_section_per_fOhm_m2": 0.343, "the_bulk's_per_fOhm_m2": 0.369, "over_the_bulk's": 0.93, "quanta_with_the_chemical_potential_shifted_by_eV": {"-0.2": 15.1, "-0.1": 14.5, "+0.1": 14.0, "+0.2": 16.1}, "conductivity_over_the_bulk's_if_all_states_had_one_lifetime": 0.797}}, "density_of_states_at_the_chemical_potential_per_eV_and_atom_of_the_conductor": 0.276, "the_bulk's_density_of_states": 0.231}}, "agreement_on_the_conductance_per_area": {"[001]": {"range_across_methods_as_percent_of_their_mean": 7, "it_is": "within 3% of the bulk's in at least one method"}, "[100]": {"range_across_methods_as_percent_of_their_mean": 9, "it_is": "within 3% of the bulk's in at least one method"}}, "inside_the_film": {"about": "In r²SCAN. The shares of the conductance along [001] weigh each state by its projections on the atoms' spheres, which favour d orbitals.", "layers": 21, "spacings_of_the_top_layers_in_the_bulk_and_here_A": [[2.103, 2.205], [0.769, 0.606], [1.549, 1.604]], "percent_of_the_conductance_by_layer_from_the_top": [["Si2", 11.3], ["Hf", 10.5], ["Si", 1.8], ["Si", 1.5], ["Hf", 6.1], ["Si2", 2.3], ["Hf", 6.1], ["Si", 1.3], ["Si", 1.3], ["Hf", 6.3], ["Si2", 3.1], ["Hf", 6.3], ["Si", 1.3], ["Si", 1.3], ["Hf", 6.1], ["Si2", 2.3], ["Hf", 6.1], ["Si", 1.5], ["Si", 1.8], ["Hf", 10.5], ["Si2", 11.3]], "surface_states": {"about": "States with over three quarters of their weight within 5 Å of the outermost atoms. We haven't tested which of them are topological.", "percent_of_the_conductance": 36, "percent_of_the_atoms_that_lie_there": 38}}, "structure_in_r²SCAN": {"repeat_A": [[3.6376, 0.0, 0.0], [0.0, 3.6583, 0.0]], "currents'_directions": {"[001]": [1.0, 0.0, 0.0], "[100]": [0.0, 1.0, 0.0]}, "atoms_A": [["Si", 2.728, 1.829, 7.482], ["Si", 4.547, 3.658, 7.491], ["Hf", 4.547, 1.829, 9.691], ["Si", 2.728, 3.658, 10.296], ["Si", 4.547, 3.658, 11.9], ["Hf", 2.728, 1.829, 12.701], ["Si", 2.728, 3.658, 14.798], ["Si", 4.547, 1.829, 14.804], ["Hf", 4.547, 3.658, 16.911], ["Si", 2.728, 1.829, 17.672], ["Si", 4.547, 1.829, 19.224], ["Hf", 2.728, 3.658, 19.996], ["Si", 2.728, 1.829, 22.094], ["Si", 4.547, 3.658, 22.106], ["Hf", 4.547, 1.829, 24.204], ["Si", 2.728, 3.658, 24.976], ["Si", 4.547, 3.658, 26.528], ["Hf", 2.728, 1.829, 27.289], ["Si", 2.728, 3.658, 29.396], ["Si", 4.547, 1.829, 29.402], ["Hf", 4.547, 3.658, 31.499], ["Si", 2.728, 1.829, 32.3], ["Si", 4.547, 1.829, 33.904], ["Hf", 2.728, 3.658, 34.509], ["Si", 2.728, 1.829, 36.709], ["Si", 4.547, 3.658, 36.718]]}, "run_times": ["r²SCAN relaxation of a bulk crystal, in VASP, 4 runs (2 to 6 atoms): 14 to 372 s each on 16 vCPUs (AMD EPYC, Intel Xeon).", "r²SCAN bands of a bulk crystal, in VASP (6 atoms): 3,902 s on 32 vCPUs (Intel Xeon).", "PBEsol relaxation of a bulk crystal, in VASP, 4 runs (2 to 6 atoms): 5 to 197 s each on 16 vCPUs (Intel Xeon).", "PBEsol bands of a bulk crystal, in VASP (6 atoms): 1,772 s on 32 vCPUs (Intel Xeon).", "RPBE relaxation of a bulk crystal, in VASP, 4 runs (2 to 6 atoms): 10 to 312 s each on 16 vCPUs (AMD EPYC, Intel Xeon).", "RPBE bands of a bulk crystal, in VASP (6 atoms): 1,816 s on 32 vCPUs (AMD EPYC).", "PBEsol bands with spin–orbit coupling of a bulk crystal, in VASP (6 atoms): 18,335 s on 32 vCPUs (AMD EPYC).", "PBEsol relaxation of a film, in VASP, 2 runs (26 atoms): 1,559 to 3,246 s each on 32 vCPUs (AMD EPYC).", "r²SCAN relaxation of a film, in VASP (26 atoms): 5,689 s on 32 vCPUs (AMD EPYC).", "r²SCAN single point of a film, in VASP, 2 runs (26 atoms): 2,098 to 3,051 s each on 32 vCPUs (AMD EPYC, Intel Xeon).", "r²SCAN bands of a film, in VASP (26 atoms): 9,707 s on 32 vCPUs (AMD EPYC).", "r²SCAN single point of a bulk crystal, in VASP, 2 runs (2 to 6 atoms): 27 to 665 s each on 16 vCPUs (AMD EPYC).", "PBEsol bands of a film, in VASP (26 atoms): 3,569 s on 32 vCPUs (AMD EPYC).", "PBEsol single point of a bulk crystal, in VASP, 2 runs (2 to 6 atoms): 9 to 191 s each on 16 vCPUs (AMD EPYC, Intel Xeon).", "RPBE bands of a film, in VASP (26 atoms): 3,949 s on 32 vCPUs (AMD EPYC).", "RPBE single point of a bulk crystal, in VASP, 2 runs (2 to 6 atoms): 9 to 192 s each on 16 vCPUs (AMD EPYC).", "PBEsol bands with spin–orbit coupling of a film, in VASP (26 atoms): 14,989 s on 32 vCPUs (Intel Xeon)."]}